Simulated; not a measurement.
{"formula": "Mn2NiRh9", "space_group": "P4/mmm", "property": "plasma frequency and Fermi velocity", "method": {"name": "r²SCAN", "program": "The DFT code and BoltzTraP2 26.3.1", "known_error": "In our tests on 28 metals, its plasma frequencies missed the measured ones by 13% in the median and were mostly too high, most of all in the magnets Fe and FeSn, at 1.7 and 2.6 times the measured."}, "notes": ["BoltzTraP2 interpolated the bands from 2052 irreducible k-points. The sums over the Fermi surface are at 300 K, without spin–orbit coupling. The plasma frequency is Drude's, unscreened. All electrons are taken to have one mean free path λ, which isn't calculated. Correlations that make electrons heavier are left out.", "These are the figures of the magnetic order that is given, and can change much with that order.", "The remaining notes are on the crystal's structure and ground state.", "r²SCAN can give a metal moments that are too large, or that the real one lacks, and can choose the wrong order."], "caution": "The crystal's structure or ground state is in some doubt; see the notes after the results.", "values": {"plasma_frequency_eV": 4.6, "rms_fermi_velocity_1e5_m_per_s": 3.2, "resistivity_times_mean_free_path_1e-16_ohm_m2": 8.23, "lowest_plasma_frequency_eV": 3.64, "highest_plasma_frequency_eV": 5.01, "resistivity_times_mean_free_path_along_best_axis_1e-16_ohm_m2": 7.03, "resistivity_times_mean_free_path_along_worst_axis_1e-16_ohm_m2": 12.5, "spin_polarisation_of_current_percent": 11}, "structure": {"cell": {"a": 3.775, "c": 11.382}, "sites": [["Mn", "2g", 0, 0, 0.3315], ["Ni", "1a", 0, 0, 0], ["Rh", "1c", 0.5, 0.5, 0], ["Rh", "2e", 0, 0.5, 0.5], ["Rh", "2h", 0.5, 0.5, 0.3321], ["Rh", "4i", 0, 0.5, 0.1625]], "relaxed_in": "r²SCAN", "starting_structure": "a calculated one from the Alexandria database"}, "ground_state": {"method": "r²SCAN", "program": "dft", "energy_above_hull_meV_per_atom": 30, "magnetic_order": "ferrimagnetic"}, "notes_on_the_results": {"notes": ["The plasma frequency is 5.01 eV in the ab plane and 3.64 along c, with a root mean square of 4.60.", "The resistivity times λ is 7.03 × 10⁻¹⁶ Ω m² in the ab plane and 12.5 along c, with a harmonic mean of 8.23.", "The mean plasma frequency is 3.43 eV for the majority spin and 3.07 eV for the minority spin, which add in squares. In these sums the two spins have 0.48 and 0.59 states per eV and atom, with root-mean-square velocities of 3.56 and 2.88 × 10⁵ m/s. With one relaxation time, the current's spin polarisation is 11%, in favour of the majority spin.", "The remaining notes are on the crystal's structure and ground state.", "In its magnetic order, a distortion shifts atoms by up to 0.04 Å, which is averaged out in the structure that is given."]}, "run_times": {"this_property": ["r²SCAN single point with band energies, 16 runs (12 atoms, 588 k-points, spin-polarised): from 33 s (bands at 56 k-points) to 81 s (bands at 342 k-points) on 16 vCPUs (AMD EPYC), summing to 16 min.", "BoltzTraP2, band interpolation and Boltzmann transport, 5 runs (12 atoms, 32 bands): from 6 s (56 irreducible k-points) to 41 s (2,052 irreducible k-points) on 4 vCPUs (Intel Xeon), summing to 76 s.", "Together these used 4.3 vCPU-hours."]}}